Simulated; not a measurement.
{"formula": "NH4KI2", "space_group": "I4_1/amd", "property": "electric field gradients and quadrupole couplings", "method": {"name": "r²SCAN", "program": "dft", "known_error": "In our tests on 74 crystals, 83 quadrupole couplings of various elements lay typically 10% from the measured ones, and within 25% four times in five, though small ones can be far off."}, "notes": ["The gradients are for atoms at rest. Vzz is the tensor's principal value of largest size. A coupling is the size of eQVzz/h, for the isotope's tabulated quadrupole moment Q (Stone, IAEA, INDC(NDS)-0833, 2021).", "Spin–orbit coupling is left out, which can move the gradients at and beside I. In our tests it moved some heavy elements' by next to nothing, and Bi's in Bi₂Se₃ by over half.", "Our tests had no ²H, and no ¹⁴N in a molecule. Where water or a CH₃, NH₃ or NH₄ group turns, a measured coupling is an average, and can be far smaller.", "The remaining notes are on the crystal's structure and ground state.", "The gap in r²SCAN is typically 20 to 30% too narrow, by our tests.", "With spin–orbit coupling a gap in r²SCAN is usually too narrow, so it needn't be nearer the real one than the gap without."], "values": {"sites": {"K": {"Vzz_1e21_V_per_m2": 0.079, "asymmetry": 0.0, "isotope": "39K", "quadrupole_coupling_size_MHz": 0.115, "highest_NQR_line_MHz": 0.058}, "N": {"Vzz_1e21_V_per_m2": -0.185, "asymmetry": 0.0, "isotope": "14N", "quadrupole_coupling_size_MHz": 0.091, "highest_NQR_line_MHz": 0.068}, "H": {"Vzz_1e21_V_per_m2": 3.13, "asymmetry": 0.02, "isotope": "2H", "quadrupole_coupling_size_MHz": 0.216, "highest_NQR_line_MHz": 0.163}, "I": {"Vzz_1e21_V_per_m2": 1.45, "asymmetry": 0.25, "Vzz_axis": "at right angles to c", "isotope": "127I", "quadrupole_coupling_size_MHz": 24.1, "highest_NQR_line_MHz": 7.15}}}, "structure": {"origin_choice": 2, "cell": {"a": 7.162, "c": 14.474}, "sites": [["K", "4a", 0, 0.75, 0.125], ["N", "4b", 0, 0.25, 0.375], ["H", "16h", 0, 0.1322, 0.4151], ["I", "8e", 0, 0.25, 0.1241]], "relaxed_in": "r²SCAN", "starting_structure": "a calculated one from the Alexandria database"}, "ground_state": {"method": "r²SCAN", "program": "dft", "energy_above_hull_meV_per_atom": 17, "magnetic_order": "none"}, "notes_on_the_results": {"notes": ["By Löwdin's projections, I's p orbital along the axis of Vzz holds 1.91 electrons, and the two across it 1.92 each on average. These counts move charge from anions to cations, so they compare only between sites with like neighbours, and to about 0.03 electron. In our tests an imbalance of under 0.2 electron followed the gradient poorly."]}, "run_times": {"this_property": ["r²SCAN single point with electric field gradients (16 atoms, 147 k-points): 13 s on 4 vCPUs (Intel Xeon).", "r²SCAN single point (16 atoms, 147 k-points): 13 s on 4 vCPUs (Intel Xeon).", "Together these used 1.7 vCPU-minutes."]}}